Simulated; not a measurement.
{"formula": "ZrTaFe2", "space_group": "P4/mmm", "property": "magnetic moments under pressure", "method": {"name": "r²SCAN, from cells of slightly less and more volume with the shape and atoms relaxed, at 0 K", "program": "dft", "known_error": "In our tests of r²SCAN on three strongly magnetic metals, the net moment's fall with pressure was within 12% of the measured one in two of them, but three times too small in YFe₂, and in 29 crystals whose d ln m/d ln V was 1 or more, another meta-GGA found no magnetic order in half, and typically differed by a factor of two in the rest."}, "notes": ["The values leave out spin–orbit coupling.", "The remaining notes are on the crystal's structure and ground state.", "r²SCAN puts the magnetic metals Cr, Fe and Co too low in energy beside many of their compounds, so one that has been made can seem unstable, most of all where that element is among its competing phases.", "r²SCAN can give a metal moments that are too large, or that the real one lacks, and can choose the wrong order."], "caution": "The crystal's structure or ground state is in some doubt; see the notes after the results.", "structure": {"cell": {"a": 3.089, "c": 6.373}, "sites": [["Zr", "1a", 0, 0, 0], ["Ta", "1b", 0, 0, 0.5], ["Fe", "2h", 0.5, 0.5, 0.2691]], "relaxed_in": "r²SCAN", "starting_structure": "a calculated one from the Alexandria database"}, "values": {"log_moment_slope_with_log_volume": 2.07, "hydrostatic_bulk_modulus_GPa": 170}, "ground_state": {"method": "r²SCAN", "program": "dft", "energy_above_hull_meV_per_atom": 116, "magnetic_order": "antiferromagnetic"}, "notes_on_the_results": {"notes": ["With 2% less and more volume (steps of 0.02 in ln V), and the shape and atoms relaxed, in the same magnetic order, the pressure changes by +3.55 and −3.25 GPa, which is a bulk modulus of 170 GPa. Each 1% of volume changes a by 0.32% and c by 0.37%.", "The integral of the spin density's size, which is 0.90 μB per atom, changes by −4.07% when squeezed and by +4.21% when stretched, so d ln m/d ln V is 2.07.", "The remaining notes are on the crystal's structure and ground state.", "In its magnetic order, a distortion strains the crystal by up to 1.1%, which is averaged out in the structure that is given."]}, "run_times": {"this_property": ["r²SCAN relaxation in a fixed cell, 6 runs (8 atoms, 720 k-points, spin-polarised): from 24 s to 73 s (both of those: 3 steps) on 16 vCPUs, summing to 4.5 min."]}}